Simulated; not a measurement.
{"formula": "Au5In4Ge", "space_group": "P1", "property": "electric field gradients and quadrupole couplings", "method": {"name": "r²SCAN", "program": "dft", "known_error": "These runs use's own PAW data, which differ from the ground state's."}, "notes": ["The gradients are for atoms at rest. Vzz is the tensor's principal value of largest size. A coupling is the size of eQVzz/h, for the isotope's tabulated quadrupole moment Q (Stone, IAEA, INDC(NDS)-0833, 2021). A site's number counts its element's sites in the structure's order.", "Spin–orbit coupling is left out, which can move the gradients at and beside Au and In. In our tests it moved some heavy elements' by next to nothing, and Bi's in Bi₂Se₃ by over half."], "caution": "Some of these results are doubtful; see the notes after them.", "structure": {"cell": {"a": 5.503, "b": 6.916, "c": 6.639, "alpha": 87.9, "beta": 109.36, "gamma": 115.55}, "sites": [["Au", "1a", 0, 0, 0], ["Au", "1a", 0.1982, 0.6949, 0.532], ["Au", "1a", 0.3343, 0.5141, 0.1988], ["Au", "1a", 0.729, 0.3134, 0.8903], ["Au", "1a", 0.8893, 1.1799, 0.3337], ["In", "1a", 0.2143, 0.3531, 0.7684], ["In", "1a", 0.4077, 0.8774, 0.961], ["In", "1a", 0.4374, 0.1612, 0.4447], ["In", "1a", 0.7735, 0.8108, 0.5661], ["Ge", "1a", 0.8337, 0.631, 0.1514]], "relaxed_in": "r²SCAN", "starting_structure": "a calculated one from the Alexandria database"}, "values": {"sites": {"Au1": {"Vzz_1e21_V_per_m2": 13.7, "asymmetry": 0.53, "Vzz_axis": "at 82° to its shortest bond (to Ge)", "isotope": "197Au", "quadrupole_coupling_size_MHz": 182, "highest_NQR_line_MHz": 95.0}, "Au2": {"Vzz_1e21_V_per_m2": -15.5, "asymmetry": 0.87, "Vzz_axis": "at 17° to its shortest bond (to Ge)", "isotope": "197Au", "quadrupole_coupling_size_MHz": 205, "highest_NQR_line_MHz": 115}, "Au3": {"Vzz_1e21_V_per_m2": -9.3, "asymmetry": 0.73, "Vzz_axis": "at 21° to its shortest bond (to Ge)", "isotope": "197Au", "quadrupole_coupling_size_MHz": 123, "highest_NQR_line_MHz": 66.8}, "Au4": {"Vzz_1e21_V_per_m2": 14.3, "asymmetry": 0.21, "Vzz_axis": "at 87° to its shortest bond (to Ge)", "isotope": "197Au", "quadrupole_coupling_size_MHz": 189, "highest_NQR_line_MHz": 95.1}, "Au5": {"Vzz_1e21_V_per_m2": -9.56, "asymmetry": 0.86, "Vzz_axis": "at 29° to its shortest bond (to In)", "isotope": "197Au", "quadrupole_coupling_size_MHz": 126, "highest_NQR_line_MHz": 70.6}, "In1": {"Vzz_1e21_V_per_m2": -7.0, "asymmetry": 0.79, "isotope": "115In", "quadrupole_coupling_size_MHz": 131, "highest_NQR_line_MHz": 20.6}, "In2": {"Vzz_1e21_V_per_m2": -3.84, "asymmetry": 0.68, "isotope": "115In", "quadrupole_coupling_size_MHz": 71.7, "highest_NQR_line_MHz": 11.5}, "In3": {"Vzz_1e21_V_per_m2": 11.0, "asymmetry": 0.25, "isotope": "115In", "quadrupole_coupling_size_MHz": 206, "highest_NQR_line_MHz": 34.2}, "In4": {"Vzz_1e21_V_per_m2": 8.84, "asymmetry": 0.38, "isotope": "115In", "quadrupole_coupling_size_MHz": 165, "highest_NQR_line_MHz": 27.2}, "Ge": {"Vzz_1e21_V_per_m2": 3.3, "asymmetry": 0.45, "isotope": "73Ge", "quadrupole_coupling_size_MHz": 15.7, "highest_NQR_line_MHz": 2.57}}}, "ground_state": {"method": "r²SCAN", "program": "dft", "energy_above_hull_meV_per_atom": 62, "magnetic_order": "none"}, "notes_on_the_results": {"notes": ["By Löwdin's projections in the DFT code, Au1's d orbitals hold 9.63 electrons, and dxy + dx²−y² − (dxz + dyz)/2 − dz² is −0.04, with z along the axis of Vzz; Au2's d orbitals hold 9.62 electrons, and dxy + dx²−y² − (dxz + dyz)/2 − dz² is +0.06, with z along the axis of Vzz; Au4's d orbitals hold 9.66 electrons, and dxy + dx²−y² − (dxz + dyz)/2 − dz² is −0.07, with z along the axis of Vzz. These counts move charge from anions to cations, so they compare only between sites with like neighbours, and to about 0.03 electron. A positive imbalance makes Vzz more positive, but uneven p orbitals, which aren't counted, often outweigh it.", "The gradient at Au1, Au2, Au3, Au4 and Au5 is less sure than the known error says. Those of linear gold(I) were 11 to 38% too small, and those of square-planar gold(III) up to 1.9 mm/s off, most of all where the measured one is near zero.", "At In1, In2, In3, In4 and Ge, a coarser mesh of k-points may change the gradient by up to a quarter, or by 0.04 × 10²¹ V/m² where it is small.", "Where the asymmetry is near 1, Vzz's sign and axis say little.", "The remaining notes are on the crystal's structure and ground state.", "The crystal's relaxation moved far from the starting structure."]}, "run_times": {"this_property": ["r²SCAN single point with electric field gradients (10 atoms, 1,950 k-points): 6.0 min on 16 vCPUs (Intel Xeon).", "r²SCAN single point with electric field gradients on a coarser k-mesh as a check (10 atoms, 960 k-points): 76 s on 16 vCPUs (Intel Xeon).", "r²SCAN single point (10 atoms, 432 k-points): 58 s on 16 vCPUs (AMD EPYC).", "Together these used 2.2 vCPU-hours."]}}